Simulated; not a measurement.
{"formula": "TlIn3S5", "space_group": "C2/m", "property": "surface energy and band edges", "of": {"face": "(1 0 0)", "termination": "TlS, with In at 1.32 Å beneath it as cut"}, "method": {"name": "r²SCAN on a slab, with HSE06 for the band edges that are marked so", "program": "dft", "known_error": "In our tests on ten faces, ionisation energies were on average 0.4 eV off in HSE06 and 0.8 in r²SCAN, and up to 1.1 and 1.7 too low (MgO), and seven faces' affinities 0.3 and 0.4 eV off on average, and up to 0.9 and 1.2; the surface energy is untested."}, "notes": ["The band edges are the crystal's own, and leave out the face's states in the gap.", "The slab is bare and stoichiometric. A learned potential (PET-OMat) chose its cut and starting positions, from which r²SCAN relaxed it, with its middle held. A reconstruction may have been missed.", "The remaining notes are on the crystal's structure and ground state.", "The gap in r²SCAN is typically 20 to 30% too narrow, by our tests."], "caution": "Some of these results are doubtful; see the notes after them.", "structure": {"cell": {"a": 20.585, "b": 3.86, "c": 12.926, "beta": 121.52}, "sites": [["Tl", "4i", 0.2372, 0, 0.2987], ["In", "2a", 0, 0, 0], ["In", "2c", 0, 0, 0.5], ["In", "4i", 0.3374, 0, 0.0986], ["In", "4i", 0.4537, 0, 0.6947], ["S", "4i", 0.0725, 0, 0.8894], ["S", "4i", 0.113, 0, 0.4498], ["S", "4i", 0.239, 0, 0.8709], ["S", "4i", 0.4128, 0, 0.8442], ["S", "4i", 0.4357, 0, 0.3435]], "relaxed_in": "r²SCAN", "starting_structure": "a measured one from the Crystallography Open Database", "slab": {"atoms": 54, "thickness_A": 26.3, "surface_cell": {"a": 3.86, "b": 12.93, "gamma": 90.0}}}, "values": {"surface_energy_J_per_m2": 0.37, "ionisation_energy_eV": 6.25, "electron_affinity_eV": 4.12, "ionisation_energy_hse06_eV": 6.52, "electron_affinity_hse06_eV": 3.96, "gap_at_face_eV": 1.85, "empty_surface_states_below_conduction_bottom_eV": 0.28, "tensile_surface_stress_averaged_over_directions_N_per_m": 0.1, "outer_atoms_move_out_from_slab_middle_A": {"Tl": -0.55, "S": 0.42}}, "ground_state": {"method": "r²SCAN", "program": "dft", "energy_above_hull_meV_per_atom": 0, "magnetic_order": "none"}, "notes_on_the_results": {"notes": ["Relaxing moves Tl atoms by up to 1.5 Å, so the values are of a face that has rearranged, and may no longer end as it was cut.", "The cut breaks 8.0 Tl–S (3.15 Å) and 4.0 In–S (2.55 Å) bonds per nm², besides 8.0 Tl–S (3.65 Å) contacts, for the two new faces together.", "The values leave out spin–orbit coupling, which takes the crystal's gap from 2.13 to 2.10 eV, and can move both band edges.", "Another cut of this face, which the learned potential puts about as low or lower, wasn't calculated to the end or failed a check."]}, "run_times": {"this_property": ["The learned potential PET-OMat, first guess at the structure, which DFT may not use (18 atoms): 11 s on 4 vCPUs (Intel Xeon).", "The learned potential PET-OMat, screening and relaxations of candidate slabs, 3 runs (at most 128 atoms): from 80 s (1 face) to 12 min (14 faces) on 16 vCPUs (AMD EPYC), summing to 15 min.", "r²SCAN single point, 16 runs: from 11 s (18 atoms, 52 k-points) to 2.1 min (54 atoms, 70 k-points, cell with vacuum) on 16 vCPUs (AMD EPYC), summing to 13 min.", "r²SCAN single point, 3 runs: from 18 s (18 atoms, 36 k-points) to 31 s (36 atoms, 4 k-points, cell with vacuum) on 4 vCPUs, summing to 70 s.", "r²SCAN relaxation in a fixed cell, 6 runs (cell with vacuum): from 31 s (36 atoms, 10 k-points, 7 steps) to 86 s (162 atoms, 2 k-points, 6 steps) on 16 vCPUs (AMD EPYC), summing to 5.7 min.", "r²SCAN single point with band energies, 3 runs (cell with vacuum): from 53 s (54 atoms, 12 k-points, bands at 21 k-points) to 5.2 min (162 atoms, 4 k-points, bands at 14 k-points) on 16 vCPUs (AMD EPYC), summing to 7.2 min.", "r²SCAN single point with band energies, 2 runs (18 atoms, 24 k-points, bands at 1 k-point): 12 s each on 4 vCPUs (AMD EPYC).", "HSE06 single point with band energies (18 atoms, 24 k-points, bands at 2 k-points): 33 s on 16 vCPUs (AMD EPYC).", "HSE06 single point, 3 runs (cell with vacuum): from 56 s (36 atoms, 4 k-points) to 2.1 min (108 atoms, 1 k-point) on 16 vCPUs (AMD EPYC), summing to 4.3 min.", "Together these used 12 vCPU-hours.", "These runs were for 5 cuts of its faces together."]}}